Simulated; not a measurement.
{"formula": "Bi3In5S12", "space_group": "C2/m", "property": "point defect", "of": {"defect": "Sn on Bi's site", "site": ["Bi", "4i", 0.447, 0, 0.2902]}, "method": {"name": "r²SCAN supercell at one k-point, searched from several starting structures in PBEsol, corrected for its size, and set against HSE06's band edges", "program": "VASP 6.6.1, with our DFT code for the band edges and the permittivity, and pydefect 0.10.1 for the correction"}, "notes": ["Only the nearest neighbours are listed, so longer bonds may be left out.", "The remaining notes are on the crystal's structure and ground state.", "With spin–orbit coupling a gap in r²SCAN is usually too narrow, so it needn't be nearer the real one than the gap without."], "caution": "Some of these results are doubtful; see the notes after them.", "values": {"host_band_gap_eV": 2.09, "stable_charges": [1, -1], "transition_levels": [{"charges": "+1/-1", "above_valence_band_eV": 0.85, "below_conduction_band_eV": 1.24}], "formation_energy_with_fermi_level_at_valence_band_top_eV": {"+1": -0.29, "0": 0.69, "-1": 1.41}, "formation_energy_with_fermi_level_in_mid_gap_eV": 0.37, "growth_for_these_energies": {"favours_the_defect": "most", "chemical_potentials_from_elements_at_0_K_eV": {"Sn": -0.48, "Bi": -0.36}, "in_equilibrium_with": ["the phases into which the crystal would decompose, in its place", "solid In₂S₃ from the Materials Project", "solid BiInS₃ (structure by analogy)", "solid Sn₂S₃ from the Materials Project"]}, "capture_of_a_carrier": {"charge_before": 0, "captures": "electron", "zero_phonon_line_eV": 1.36, "relaxation_energy_eV": 0.52, "mean_phonon_energy_meV": 24, "huang_rhys_factor": 21.4, "classical_barrier_to_nonradiative_capture_eV": 0.34, "emission_peak_if_radiative_eV": 0.84, "emission_width_at_300_K_eV": 0.4}}, "structure": {"cell": {"a": 33.423, "b": 3.892, "c": 14.464, "beta": 90.36}, "sites": [["Bi", "4i", 0.1344, 0, 0.4855], ["Bi", "4i", 0.3228, 0, 0.7699], ["Bi", "4i", 0.447, 0, 0.2902], ["In", "2a", 0, 0, 0], ["In", "2c", 0, 0, 0.5], ["In", "4i", 0.0698, 0, 0.22], ["In", "4i", 0.2179, 0, 0.9161], ["In", "4i", 0.3264, 0, 0.2799], ["In", "4i", 0.4022, 0, 0.0059], ["S", "4i", 0.0057, 0, 0.3187], ["S", "4i", 0.0621, 0, 0.9013], ["S", "4i", 0.1144, 0, 0.6816], ["S", "4i", 0.1251, 0, 0.1028], ["S", "4i", 0.193, 0, 0.3482], ["S", "4i", 0.2217, 0, 0.7372], ["S", "4i", 0.2277, 0, 0.0902], ["S", "4i", 0.3185, 0, 0.4591], ["S", "4i", 0.3376, 0, 0.1016], ["S", "4i", 0.397, 0, 0.6897], ["S", "4i", 0.4472, 0, 0.4729], ["S", "4i", 0.4661, 0, 0.8947]], "relaxed_in": "r²SCAN", "starting_structure": "a calculated one from the Materials Project"}, "ground_state": {"method": "r²SCAN", "program": "our DFT code", "energy_above_hull_meV_per_atom": 10, "magnetic_order": "none"}, "notes_on_the_results": {"notes": ["Charges from +1 to −1 were calculated, in a supercell of 120 atoms whose images lie 11.7 Å apart. There, at one mean-value k-point, away from Γ, VASP relaxed eleven defect structures with PBEsol, and then, with r²SCAN, the best at each charge that the defect held. A relaxation stops, often at its first step in the second functional, once it is predicted to gain under 4 meV more in the first or 8 meV in the second, and that gain is counted. One that runs out of steps may have up to 50 meV left. The size correction (after Kumagai and Oba) uses a static permittivity of 28 to 62 by axis. Of three sites it is on the one that is lowest at a charge of −1, by 0.18 and 0.29 eV in PBEsol. Its other charges were started only there, and on another site its levels may differ.", "Aligned by the mean electrostatic potential, HSE06's valence-band top lies 0.33 eV below r²SCAN's, and its conduction-band bottom 0.12 eV above r²SCAN's, whose gap is 1.64 eV with the supercell's settings. These values leave out spin–orbit coupling, which narrows the ground state's gap by 0.12 eV. Unless it is said below, a deep level stays put while those edges move, so its depth changes by that edge's shift.", "The level (+1/−1) takes more than one electron at once (negative U), and there the charge 0 lies 0.13 eV higher.", "At a charge of −1, it has 5 S at 2.67 to 2.98 Å, where Bi had 5 S at 2.64 to 2.86 Å. At a charge of +1, it has 5 S at 2.42 to 2.61 Å, where Bi had 5 S at 2.64 to 2.86 Å, and lies 0.6 Å off the site.", "These energies put the crystal 10 meV per atom above its competing phases of other formulas, which is within the functional's error, so it is taken as level with them, which narrows the chemical potentials' range or fixes them.", "At a charge of 0 the defect can capture an electron from the conduction-band bottom, which frees 1.36 eV. The atoms then move, by 4.9 amu^½ Å in mass-weighted distance, and give 0.52 eV to phonons, so the emission peaks at 0.84 eV. Of that relaxation, 0.12 eV is the correction for the cell's size, mostly for the ions' polarisation beyond it. The motion and its forces are only those within the cell. By the forces that set off that motion, the phonons' mean energy is 24 meV, and so the Huang–Rhys factor is 21. That makes the band 0.26 eV wide at half its height in the cold, and 0.40 eV at 300 K. The two states' parabolas cross 0.34 eV up, which is the classical barrier to capture without light. Any error in HSE06's gap passes into these energies. This capture is at the level (0/−1), 0.73 eV above the valence-band top and 1.36 eV below the conduction-band bottom. That isn't among the levels above, since the state at a charge of 0 misses being stable by 0.13 eV where it comes nearest. In that state, with one unpaired electron and 33% of the atoms' spin on one Sn, it has 5 S at 2.54 to 2.74 Å, where Bi had 5 S at 2.64 to 2.86 Å. Stiff modes rule the phonons' mean energy, so the Huang–Rhys factor is a lower bound. In our tests in GaN, this method's emission peaks were 0.15 to 0.9 eV too low.", "With the Fermi level less than 0.29 eV above the valence-band top, or less than 0.68 eV below the conduction-band bottom, its energy is below zero, so it would form until it had pushed the Fermi level back.", "The remaining notes are on the crystal's structure and ground state.", "The ground state's band edges weren't searched for again with spin–orbit coupling, so its gap with that may be too wide.", "Spin–orbit coupling narrows the gap in r²SCAN little, if at all. In our tests on such compounds of Pb, Bi or Po, that gap was typically 20 to 30% narrower than HSE06's, which may itself be too wide."], "on_the_method": {"known_error": "Twenty donors' levels were 0.15 eV from measured ones on average, but the seven deeper than 0.1 eV were 0.4 off and the worst 1.4; formation energies were 0.5 eV off for Schottky and Frenkel pairs, nearly all in halides, and a like calculation of neutral oxygen vacancies was 0.8 eV off."}}, "run_times": {"this_property": ["Our DFT code, r²SCAN single point (40 atoms, 20 k-points): 7 s on 16 vCPUs (AMD EPYC).", "Our DFT code, HSE06 single point with band energies (40 atoms, 10 k-points, bands at 4 k-points): 4.7 min on 32 vCPUs (AMD EPYC).", "Our DFT code, r²SCAN single point with band energies (40 atoms, 40 k-points, bands at 4 k-points): 12 s on 16 vCPUs (AMD EPYC).", "Our DFT code, r²SCAN DFPT Γ-point phonons, permittivity and Born charges with their ground state (40 atoms, 40 k-points, further k-points of its own for the field's response): 10 min on 16 vCPUs (AMD EPYC).", "Our DFT code, r²SCAN DFPT Γ-point phonons with their ground state (40 atoms, 96 k-points): 39 min on 16 vCPUs (AMD EPYC).", "pydefect, finite-size charge corrections, 19 runs: 2 to 11 s each on 4 vCPUs (AMD EPYC), summing to 67 s.", "Its runs, timed or not, include those on the perfect crystal, and any on an element, but not those behind its hull of competing phases."]}}